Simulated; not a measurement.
{"formula": "Na5InCl6", "space_group": "C2/m", "property": "relaxed structure and formation energy", "method": {"name": "r²SCAN+rVV10", "program": "dft"}, "notes": ["A learned potential took the relaxation's first steps, and DFT finished it. No distortion of lower symmetry was looked for, except any that an order of spins or orbitals brings, so the crystal may be unstable against one.", "The hull is built from a list of measured and predicted phases of these elements, in the same method. Most of those were relaxed by a learned potential and then loosely by DFT, which in a few left the potential's cell as it was.", "A label such as Na1 counts that element's sites, in the structure's order.", "The formation energy is relative to bcc Na, fcc In and Cl₂ molecules.", "Our list of phases has no other structure of this formula, so none was compared.", "The gap of a halide in r²SCAN+rVV10 is typically 25 to 35% too narrow, by our tests."], "structure": {"cell": {"a": 7.039, "b": 12.16, "c": 6.996, "beta": 109.82}, "sites": [["Na", "2a", 0, 0, 0], ["Na", "4g", 0, 0.3384, 0], ["Na", "4h", 0, 0.168, 0.5], ["In", "2d", 0, 0.5, 0.5], ["Cl", "4i", 0.2329, 0, 0.7659], ["Cl", "8j", 0.2333, 0.1787, 0.2403]], "relaxed_in": "r²SCAN+rVV10", "before_relaxation": {"source": "a calculated one from the Alexandria database", "space_group": "C2/m", "cell": {"a": 7.179, "b": 12.415, "c": 7.152, "beta": 109.73}, "sites": [["Na", "2a", 0, 0, 0], ["Na", "4g", 0, 0.3365, 0], ["Na", "4h", 0, 0.1683, 0.5], ["In", "2d", 0, 0.5, 0.5], ["Cl", "4i", 0.235, 0, 0.7665], ["Cl", "8j", 0.2344, 0.1779, 0.242]]}}, "values": {"formation_energy_eV_per_atom": -1.916, "energy_above_hull_meV_per_atom": 42, "cohesive_energy_eV_per_atom": 3.26, "band_gap_eV": 3.69, "gap_is_direct": true, "least_direct_gap_eV": 3.69, "density_g_per_cm3": 2.61, "volume_Å3_per_atom": 23.47, "magnetic_order": "none", "dimensions_of_bonding": 3, "is_polar": false, "nearest_neighbours_Å": {"Na–Cl": 2.68, "In–Cl": 3.04}, "neighbours": {"Na1": "6 Cl (2 at 2.68 and 4 at 2.89 Å) [NaCl₆ octahedron, angles 83 to 97°]", "Na2": "6 Cl (2 at 2.72, 2 at 2.83 and 2 at 2.92 Å) [NaCl₆ octahedron, angles 86 to 98°]", "Na3": "6 Cl (2 at 2.83, 2 at 2.84 and 2 at 2.87 Å) [NaCl₆ octahedron, angles 87 to 97°]", "In": "6 Cl (4 at 3.04 and 2 at 3.06 Å) [InCl₆ octahedron]", "Cl1": "5 Na (1 at 2.68, 2 at 2.83 and 2 at 2.87 Å) and 1 In at 3.06 Å", "Cl2": "5 Na at 2.72 to 2.92 Å and 1 In at 3.04 Å"}, "shortest_distances_of_other_pairs_Å": {"Na–Na": 3.93}, "lowest_mixture_of_other_formulas": [{"formula": "NaCl", "space_group": "Fm-3m", "share_of_atoms": 0.833, "formation_energy_eV_per_atom": -2.147, "structure_is_from": "the Materials Project"}, {"formula": "In7Cl9", "space_group": "Pa-3", "share_of_atoms": 0.148, "formation_energy_eV_per_atom": -1.137, "structure_is_from": "the Materials Project"}, {"formula": "In", "share_of_atoms": 0.018}], "energy_above_that_mixture_meV_per_atom": 42}, "notes_on_the_results": {"notes": ["Through their 6 Cl, Na1 and Na2 each share edges with 10 Na and 2 In, and corners with 4 Na (Na–Cl–Na 172°) and 2 In. Through its 6 Cl, Na3 shares edges with 9 Na and 3 In, and corners with 6 Na (Na–Cl–Na 172°). Through its 6 Cl, In shares edges with 12 Na, and corners with 6 Na.", "The relaxed crystal is itself among the listed phases, one from Alexandria.", "No moments survive from a start with parallel spins.", "The band gap is direct, at the zone-boundary point k = (0, 0, 0.5). The valence bands are as high at a point near k = (0, 0.4, 0.5), to within 0.01 eV. Here k is in the reciprocal axes of the conventional cell."], "on_the_method": {"known_error": "On compounds with a large volume per atom in our tests, it missed measured formation enthalpies by 0.06 eV per atom and volumes by 1.7% on average. Its competing phases and elements may have used any of our builds. Put on one zero, their energies agreed within 0.13 meV per atom in nine of ten, but about one magnetic run in fifty ended in another state."}}, "run_times": {"relaxation_and_ground_state": ["The learned potential PET-MAD, first guess at the structure, which DFT may not use (12 atoms): 13 s on 4 vCPUs (AMD EPYC).", "r²SCAN+rVV10 single point (12 atoms, 36 k-points, spin-polarised): 27 s on 4 vCPUs (Intel Xeon).", "r²SCAN+rVV10 relaxation, 2 runs (12 atoms): 8 s (36 k-points, 5 steps) and 13 s (135 k-points, 2 steps) on 16 vCPUs.", "r²SCAN+rVV10 single point with band energies (12 atoms, 36 k-points, bands at 66 k-points): 8 s on 16 vCPUs (Intel Xeon).", "r²SCAN+rVV10 single point with band energies (12 atoms, 36 k-points, bands at 27 k-points): 24 s on 4 vCPUs (Intel Xeon).", "Together these used 12 vCPU-minutes."]}}